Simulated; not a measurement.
{"material": "In₀.₁₂₅Al₀.₆₈₇₅Ga₀.₁₈₇₅N/Al₀.₈₁₂₅Ga₀.₁₈₇₅N on AlN(10−10)", "family": "junctions of wurtzite nitrides and oxides", "design": {"substrate": "AlN", "face": "10-10", "first": "In0.125Al0.6875Ga0.1875N", "second": "Al0.8125Ga0.1875N"}, "junction": "In₀.₁₂₅Al₀.₆₈₇₅Ga₀.₁₈₇₅N/Al₀.₈₁₂₅Ga₀.₁₈₇₅N on AlN(10−10)", "substrate": "AlN", "face": "10-10", "method": "VASP 6.6.1, with our DFT code for larger cells. Each layer is strained to the substrate's lattice and relaxed in r²SCAN+rVV10. Its band edges are HSE06's, plus the shift that spin–orbit coupling gives the valence edge in r²SCAN. A superlattice of the two, relaxed in r²SCAN, lines them up. An alloy's conduction edge is the centre of its lowest unfolded valley. For the first layer, our DFT code then relaxed the small cell and several random ones of 256 atoms in r²SCAN+rVV10, under the same strain, and calculated their levels in HSE06. The random cells' mean edges take the place of the small cell's. They are lined up with that cell by the mean potential at their atoms. The two programs' energies are matched at the small cell's highest filled and lowest empty levels, and our DFT code's unfolded weights are scaled to match VASP's in the small cell. The superlattice, the spin–orbit shift and the structures that are shown are the small cell's.", "check_against_measurements": {"summary": "Against ten measured wurtzite junctions, all with GaN or ZnO as one side, changes in the barrier for holes were worse than predicting none. That comes from ScAlN on GaN, which missed a second-hand value (Jin et al., 2020, as quoted by Lonergan et al., 2026) by 0.79 eV. Our DFT code gives the same barrier within 0.01, and the cause is unchecked. Scandium was left out of these rules after that was seen. The other nine missed by 0.07 on average, where their measured barriers average only 0.11 and none is over 0.25, so they miss the bar too. Of four barriers for electrons, two came out at about half the measured value, and one at over twice it. Larger barriers are unchecked, and the gaps weren't scored.", "properties": {"barrier for electrons": {"bar": "missed, with only four measured junctions against the six needed, which were 0.18 eV off on barriers that average 0.33", "least_change_taken_as_resolved": "0.35 eV"}, "barrier for holes": {"bar": "missed, with an error in a change of 0.25 eV, or 0.09 without one junction with scandium, where predicting no change has 0.17 and the bar is half of that", "least_change_taken_as_resolved": "0.35 eV"}}, "failed": {"barrier for holes, counting one junction with scandium, which was then left out of the family": "an error in a change of 0.25 eV, against a bar of 0.09 and 0.17 for predicting no change"}}, "limits": "The atoms are at rest and the interfaces abrupt. Each layer is taken as coherent and uniform, whether or not it could be grown so. This method's gaps are mostly too small, by up to about 0.3 eV in cubic III–V compounds, 0.5 in cubic II–VI ones and 0.9 in ZnO, so it can close a narrow gap that is really open. In the first layer, the small cell lines indium up in a chain, which tends to lift and split its top valence levels. That is why the edges are from larger cells. The splitting and the structures that are shown, the superlattice's too, have the chain, and aren't the random alloy's. The random cells' standard errors are only from the scatter between them, and their edges aren't known to have converged with their size. In the first layer, the highest level of some random cells is a tail state with little of Γ's weight, and their band itself lies lower. The alloy of the second layer has only its small cell. An alloy's small cell can split its top valence bands without any strain, which lifts its valence edge. The small cell also mixes the valleys, so the conduction edge can lie 0.3 eV or more above the cell's lowest level, and is then uncertain by about 0.1. The check against measurements was made without the larger cells, so it doesn't test that step.", "definition": "A barrier is the step in energy that a carrier meets in passing from the first layer into the second, as the mean of the superlattice's two interfaces. For electrons it is the second layer's conduction edge less the first's, and for holes the first layer's valence edge less the second's.", "barriers_eV": {"HSE06": {"electrons": 0.696, "holes": 0.32}, "HSE06 with spin–orbit coupling": {"electrons": 0.696, "holes": 0.317}}, "alignment_as_calculated": "of type I, with both carriers in the first layer, though its smaller barrier is near enough to zero for the method's error to change the type", "first_layer": {"material": "In0.125Al0.6875Ga0.1875N", "cell": "one special quasirandom structure of 32 atoms, and 12 random cells of 256 for its edges", "unstrained_a_by_Vegards_law_A": 3.172, "mean_strain_in_plane_percent": -2.41, "strain_along_growth_axis_percent": 1.61, "mean_tensile_stress_in_plane_GPa": -10.8, "mean_bond_lengths_A": {"Al–N": 1.884, "Ga–N": 1.935, "In–N": 2.067}, "band_gap_eV": {"HSE06": 4.123, "HSE06 with spin–orbit coupling": 4.125}, "standard_errors_of_the_random_cells_mean_eV": {"valence_edge": 0.019, "conduction_edge": 0.006, "gap": 0.02}, "small_cells_HSE06_valleys_above_its_own_conduction_edge_eV": {"Γ": [0.0], "U": [1.54, 1.65, 1.5], "M": [2.06, 2.52, 2.06], "K": [2.07]}, "small_cells_r2SCAN_splitting_of_top_two_valence_bands_by_strain_and_its_low_symmetry_eV": 0.226, "small_cells_own_highest_level_above_the_valence_edge_eV": 0.213, "structure_before_relaxing": {"cell_A": [[9.94, 0.0, 0.0], [0.0, 6.204, 0.0], [0.0, -3.102, 5.575]], "symbols": ["In", "N", "Al", "N", "In", "N", "Al", "N", "Ga", "N", "Al", "N", "Al", "N", "Ga", "N", "Al", "N", "Al", "N", "Ga", "N", "Al", "N", "Al", "N", "Al", "N", "Al", "N", "Al", "N"], "positions_A": [[1.242, -0.0, 1.858], [3.106, -0.0, 1.858], [3.728, 1.551, 0.929], [0.621, 1.551, 0.929], [1.242, -1.551, 4.646], [3.106, -1.551, 4.646], [3.728, -0.0, 3.717], [0.621, -0.0, 3.717], [1.242, 3.102, 1.858], [3.106, 3.102, 1.858], [3.728, 4.653, 0.929], [0.621, 4.653, 0.929], [1.242, 1.551, 4.646], [3.106, 1.551, 4.646], [3.728, 3.102, 3.717], [0.621, 3.102, 3.717], [6.212, -0.0, 1.858], [8.076, -0.0, 1.858], [8.698, 1.551, 0.929], [5.591, 1.551, 0.929], [6.212, -1.551, 4.646], [8.076, -1.551, 4.646], [8.698, -0.0, 3.717], [5.591, -0.0, 3.717], [6.212, 3.102, 1.858], [8.076, 3.102, 1.858], [8.698, 4.653, 0.929], [5.591, 4.653, 0.929], [6.212, 1.551, 4.646], [8.076, 1.551, 4.646], [8.698, 3.102, 3.717], [5.591, 3.102, 3.717]]}, "structure_after_relaxing": {"cell_A": [[9.94, 0.0, 0.0], [0.0, 6.204, 0.0], [0.0, -3.102, 5.583]], "symbols": ["In", "N", "Al", "N", "In", "N", "Al", "N", "Ga", "N", "Al", "N", "Al", "N", "Ga", "N", "Al", "N", "Al", "N", "Ga", "N", "Al", "N", "Al", "N", "Al", "N", "Al", "N", "Al", "N"], "positions_A": [[1.239, -0.014, 1.89], [3.356, -0.002, 1.882], [3.815, 1.561, 0.937], [0.454, 1.64, 0.992], [1.222, -1.554, 4.688], [3.338, -1.516, 4.697], [3.799, 0.019, 3.726], [0.48, 0.124, 3.782], [1.197, 3.11, 1.857], [3.161, 3.101, 1.824], [3.759, 4.642, 0.903], [0.546, 4.572, 0.8], [1.19, 1.546, 4.647], [3.103, 1.511, 4.684], [3.745, 3.079, 3.699], [0.565, 2.982, 3.657], [6.184, -0.012, 1.865], [8.064, -0.019, 1.878], [8.566, 1.561, 0.947], [5.674, 1.561, 0.961], [6.2, -1.554, 4.658], [8.132, -1.563, 4.667], [8.584, 0.019, 3.724], [5.66, 0.047, 3.691], [6.206, 3.118, 1.863], [8.059, 3.123, 1.885], [8.616, 4.642, 0.909], [5.633, 4.644, 0.895], [6.206, 1.557, 4.662], [8.053, 1.564, 4.676], [8.628, 3.081, 3.703], [5.666, 3.06, 3.673]]}}, "second_layer": {"material": "Al0.8125Ga0.1875N", "cell": "one special quasirandom structure of 32 atoms", "unstrained_a_by_Vegards_law_A": 3.117, "mean_strain_in_plane_percent": -0.64, "strain_along_growth_axis_percent": 0.38, "mean_tensile_stress_in_plane_GPa": -2.9, "mean_bond_lengths_A": {"Al–N": 1.884, "Ga–N": 1.935}, "band_gap_eV": {"HSE06": 5.139, "HSE06 with spin–orbit coupling": 5.137}, "HSE06_valleys_above_conduction_edge_eV": {"Γ": [0.0], "U": [0.98, 1.0, 0.97], "K": [1.21], "M": [1.74, 1.84, 1.71]}, "r2SCAN_splitting_of_top_two_valence_bands_by_strain_and_the_cells_low_symmetry_eV": 0.123, "structure_before_relaxing": {"cell_A": [[9.94, 0.0, 0.0], [0.0, 6.204, 0.0], [0.0, -3.102, 5.42]], "symbols": ["Al", "N", "Al", "N", "Al", "N", "Al", "N", "Ga", "N", "Al", "N", "Ga", "N", "Al", "N", "Al", "N", "Al", "N", "Al", "N", "Ga", "N", "Al", "N", "Al", "N", "Al", "N", "Al", "N"], "positions_A": [[1.242, -0.0, 1.807], [3.106, -0.0, 1.807], [3.728, 1.551, 0.903], [0.621, 1.551, 0.903], [1.242, -1.551, 4.516], [3.106, -1.551, 4.516], [3.728, -0.0, 3.613], [0.621, -0.0, 3.613], [1.242, 3.102, 1.807], [3.106, 3.102, 1.807], [3.728, 4.653, 0.903], [0.621, 4.653, 0.903], [1.242, 1.551, 4.516], [3.106, 1.551, 4.516], [3.728, 3.102, 3.613], [0.621, 3.102, 3.613], [6.212, -0.0, 1.807], [8.076, -0.0, 1.807], [8.698, 1.551, 0.903], [5.591, 1.551, 0.903], [6.212, -1.551, 4.516], [8.076, -1.551, 4.516], [8.698, -0.0, 3.613], [5.591, -0.0, 3.613], [6.212, 3.102, 1.807], [8.076, 3.102, 1.807], [8.698, 4.653, 0.903], [5.591, 4.653, 0.903], [6.212, 1.551, 4.516], [8.076, 1.551, 4.516], [8.698, 3.102, 3.613], [5.591, 3.102, 3.613]]}, "structure_after_relaxing": {"cell_A": [[9.94, 0.0, 0.0], [0.0, 6.204, 0.0], [0.0, -3.102, 5.419]], "symbols": ["Al", "N", "Al", "N", "Al", "N", "Al", "N", "Ga", "N", "Al", "N", "Ga", "N", "Al", "N", "Al", "N", "Al", "N", "Al", "N", "Ga", "N", "Al", "N", "Al", "N", "Al", "N", "Al", "N"], "positions_A": [[1.237, 0.002, 1.801], [3.131, -0.001, 1.806], [3.721, 1.547, 0.899], [0.623, 1.517, 0.879], [1.237, -1.555, 4.522], [3.131, -1.555, 4.521], [3.717, -0.006, 3.607], [0.681, -0.032, 3.589], [1.228, 3.103, 1.811], [3.179, 3.103, 1.812], [3.734, 4.657, 0.906], [0.598, 4.688, 0.92], [1.243, 1.558, 4.524], [3.191, 1.554, 4.522], [3.734, 3.107, 3.613], [0.598, 3.137, 3.63], [6.184, 0.002, 1.806], [8.063, 0.003, 1.772], [8.668, 1.549, 0.9], [5.606, 1.551, 0.898], [6.184, -1.551, 4.519], [8.063, -1.582, 4.542], [8.674, -0.003, 3.608], [5.608, -0.003, 3.606], [6.192, 3.1, 1.806], [8.088, 3.098, 1.809], [8.654, 4.654, 0.903], [5.617, 4.652, 0.902], [6.18, 1.551, 4.517], [8.066, 1.581, 4.538], [8.654, 3.103, 3.613], [5.617, 3.105, 3.606]]}}, "superlattice_before_relaxing": {"cell_A": [[9.94, 0.0, 0.0], [0.0, 6.204, 0.0], [0.0, 0.0, 22.004]], "symbols": ["In", "N", "Al", "N", "In", "N", "Al", "N", "Ga", "N", "Al", "N", "Al", "N", "Ga", "N", "Al", "N", "Al", "N", "Ga", "N", "Al", "N", "Al", "N", "Al", "N", "Al", "N", "Al", "N", "In", "N", "Al", "N", "In", "N", "Al", "N", "Ga", "N", "Al", "N", "Al", "N", "Ga", "N", "Al", "N", "Al", "N", "Ga", "N", "Al", "N", "Al", "N", "Al", "N", "Al", "N", "Al", "N", "Al", "N", "Al", "N", "Al", "N", "Al", "N", "Ga", "N", "Al", "N", "Ga", "N", "Al", "N", "Al", "N", "Al", "N", "Al", "N", "Ga", "N", "Al", "N", "Al", "N", "Al", "N", "Al", "N", "Al", "N", "Al", "N", "Al", "N", "Al", "N", "Ga", "N", "Al", "N", "Ga", "N", "Al", "N", "Al", "N", "Al", "N", "Al", "N", "Ga", "N", "Al", "N", "Al", "N", "Al", "N", "Al", "N"], "positions_A": [[1.239, 6.19, 1.89], [3.356, 6.202, 1.882], [3.815, 1.561, 0.937], [0.454, 1.64, 0.992], [1.222, 4.65, 4.688], [3.338, 4.688, 4.697], [3.799, 0.019, 3.726], [0.48, 0.124, 3.782], [1.197, 3.11, 1.857], [3.161, 3.101, 1.824], [3.759, 4.642, 0.903], [0.546, 4.572, 0.8], [1.19, 1.546, 4.647], [3.103, 1.511, 4.684], [3.745, 3.079, 3.699], [0.565, 2.982, 3.657], [6.184, 6.192, 1.865], [8.064, 6.185, 1.878], [8.566, 1.561, 0.947], [5.674, 1.561, 0.961], [6.2, 4.65, 4.658], [8.132, 4.641, 4.667], [8.584, 0.019, 3.724], [5.66, 0.047, 3.691], [6.206, 3.118, 1.863], [8.059, 3.123, 1.885], [8.616, 4.642, 0.909], [5.633, 4.644, 0.895], [6.206, 1.557, 4.662], [8.053, 1.564, 4.676], [8.628, 3.081, 3.703], [5.666, 3.06, 3.673], [1.239, 3.088, 7.473], [3.356, 3.1, 7.464], [3.815, 4.663, 6.519], [0.454, 4.742, 6.574], [1.222, 1.548, 10.271], [3.338, 1.586, 10.28], [3.799, 3.121, 9.309], [0.48, 3.226, 9.365], [1.197, 0.008, 7.439], [3.161, 6.203, 7.406], [3.759, 1.54, 6.486], [0.546, 1.47, 6.383], [1.19, 4.648, 10.23], [3.103, 4.613, 10.267], [3.745, 6.181, 9.282], [0.565, 6.084, 9.24], [6.184, 3.09, 7.448], [8.064, 3.083, 7.461], [8.566, 4.663, 6.529], [5.674, 4.663, 6.543], [6.2, 1.548, 10.24], [8.132, 1.539, 10.249], [8.584, 3.121, 9.307], [5.66, 3.149, 9.274], [6.206, 0.016, 7.446], [8.059, 0.021, 7.468], [8.616, 1.54, 6.492], [5.633, 1.542, 6.478], [6.206, 4.659, 10.245], [8.053, 4.666, 10.258], [8.628, 6.183, 9.285], [5.666, 6.162, 9.256], [1.237, 0.002, 12.967], [3.131, 6.203, 12.971], [3.721, 1.547, 12.064], [0.623, 1.517, 12.044], [1.237, 4.649, 15.687], [3.131, 4.649, 15.686], [3.717, 6.198, 14.773], [0.681, 6.172, 14.754], [1.228, 3.103, 12.976], [3.179, 3.103, 12.977], [3.734, 4.657, 12.071], [0.598, 4.688, 12.086], [1.243, 1.558, 15.689], [3.191, 1.554, 15.688], [3.734, 3.107, 14.778], [0.598, 3.137, 14.796], [6.184, 0.002, 12.971], [8.063, 0.003, 12.937], [8.668, 1.549, 12.066], [5.606, 1.551, 12.063], [6.184, 4.653, 15.684], [8.063, 4.622, 15.707], [8.674, 6.201, 14.774], [5.608, 6.201, 14.771], [6.192, 3.1, 12.972], [8.088, 3.098, 12.975], [8.654, 4.654, 12.068], [5.617, 4.652, 12.067], [6.18, 1.551, 15.682], [8.066, 1.581, 15.703], [8.654, 3.103, 14.778], [5.617, 3.105, 14.771], [1.237, 3.104, 18.386], [3.131, 3.101, 18.39], [3.721, 4.649, 17.484], [0.623, 4.619, 17.463], [1.237, 1.547, 21.106], [3.131, 1.547, 21.106], [3.717, 3.096, 20.192], [0.681, 3.07, 20.173], [1.228, 0.001, 18.395], [3.179, 0.001, 18.396], [3.734, 1.555, 17.491], [0.598, 1.586, 17.505], [1.243, 4.66, 21.108], [3.191, 4.656, 21.107], [3.734, 0.005, 20.197], [0.598, 0.035, 20.215], [6.184, 3.104, 18.39], [8.063, 3.105, 18.356], [8.668, 4.651, 17.485], [5.606, 4.653, 17.483], [6.184, 1.551, 21.104], [8.063, 1.52, 21.126], [8.674, 3.099, 20.193], [5.608, 3.099, 20.19], [6.192, 6.202, 18.391], [8.088, 6.2, 18.394], [8.654, 1.552, 17.487], [5.617, 1.55, 17.486], [6.18, 4.653, 21.101], [8.066, 4.683, 21.122], [8.654, 0.001, 20.197], [5.617, 0.003, 20.19]]}, "superlattice_after_relaxing": {"cell_A": [[9.94, 0.0, 0.0], [0.0, 6.204, 0.0], [0.0, 0.0, 22.004]], "symbols": ["In", "N", "Al", "N", "In", "N", "Al", "N", "Ga", "N", "Al", "N", "Al", "N", "Ga", "N", "Al", "N", "Al", "N", "Ga", "N", "Al", "N", "Al", "N", "Al", "N", "Al", "N", "Al", "N", "In", "N", "Al", "N", "In", "N", "Al", "N", "Ga", "N", "Al", "N", "Al", "N", "Ga", "N", "Al", "N", "Al", "N", "Ga", "N", "Al", "N", "Al", "N", "Al", "N", "Al", "N", "Al", "N", "Al", "N", "Al", "N", "Al", "N", "Al", "N", "Ga", "N", "Al", "N", "Ga", "N", "Al", "N", "Al", "N", "Al", "N", "Al", "N", "Ga", "N", "Al", "N", "Al", "N", "Al", "N", "Al", "N", "Al", "N", "Al", "N", "Al", "N", "Al", "N", "Ga", "N", "Al", "N", "Ga", "N", "Al", "N", "Al", "N", "Al", "N", "Al", "N", "Ga", "N", "Al", "N", "Al", "N", "Al", "N", "Al", "N"], "positions_A": [[1.231, 6.223, 1.824], [3.347, 6.202, 1.9], [3.77, 1.553, 0.929], [0.528, 1.644, 0.755], [1.225, 4.631, 4.647], [3.342, 4.681, 4.691], [3.804, 0.016, 3.73], [0.503, 0.124, 3.743], [1.205, 3.067, 1.812], [3.166, 3.096, 1.834], [3.782, 4.643, 0.948], [0.516, 4.547, 0.85], [1.208, 1.534, 4.639], [3.115, 1.507, 4.685], [3.755, 3.071, 3.7], [0.573, 2.946, 3.619], [6.19, 6.211, 1.868], [8.081, 6.205, 1.887], [8.615, 1.558, 0.931], [5.641, 1.558, 0.928], [6.218, 4.645, 4.645], [8.154, 4.634, 4.655], [8.604, 0.019, 3.724], [5.668, 0.046, 3.693], [6.209, 3.089, 1.867], [8.07, 3.091, 1.89], [8.6, 4.637, 0.95], [5.655, 4.64, 0.948], [6.217, 1.55, 4.664], [8.066, 1.556, 4.678], [8.639, 3.064, 3.7], [5.679, 3.049, 3.677], [1.243, 3.084, 7.505], [3.361, 3.099, 7.451], [3.823, 4.659, 6.507], [0.48, 4.728, 6.556], [1.217, 1.528, 10.324], [3.329, 1.592, 10.245], [3.81, 3.121, 9.288], [0.494, 3.225, 9.421], [1.214, 0.004, 7.424], [3.176, 6.201, 7.39], [3.77, 1.54, 6.48], [0.563, 1.475, 6.379], [1.208, 4.676, 10.246], [3.107, 4.614, 10.225], [3.753, 6.188, 9.261], [0.575, 6.091, 9.23], [6.201, 3.089, 7.437], [8.085, 3.083, 7.452], [8.589, 4.659, 6.517], [5.686, 4.659, 6.531], [6.214, 1.548, 10.232], [8.161, 1.542, 10.235], [8.597, 3.124, 9.296], [5.675, 3.147, 9.259], [6.218, 0.013, 7.431], [8.073, 0.016, 7.451], [8.634, 1.538, 6.485], [5.646, 1.543, 6.475], [6.209, 4.665, 10.222], [8.066, 4.67, 10.232], [8.64, 6.186, 9.262], [5.68, 6.169, 9.237], [1.232, -0.012, 13.023], [3.13, 6.21, 12.956], [3.764, 1.558, 12.073], [0.538, 1.524, 12.289], [1.231, 4.652, 15.721], [3.126, 4.654, 15.695], [3.711, 6.2, 14.771], [0.672, 6.155, 14.794], [1.217, 3.148, 13.014], [3.173, 3.112, 12.968], [3.708, 4.66, 12.03], [0.62, 4.723, 12.035], [1.226, 1.562, 15.688], [3.182, 1.558, 15.687], [3.725, 3.115, 14.778], [0.585, 3.162, 14.827], [6.177, -0.013, 12.969], [8.044, -0.012, 12.927], [8.624, 1.559, 12.084], [5.633, 1.558, 12.098], [6.172, 4.657, 15.696], [8.047, 4.628, 15.717], [8.663, 6.199, 14.771], [5.599, 6.199, 14.77], [6.188, 3.13, 12.967], [8.073, 3.133, 12.966], [8.661, 4.665, 12.025], [5.593, 4.661, 12.017], [6.171, 1.555, 15.68], [8.057, 1.586, 15.698], [8.641, 3.118, 14.778], [5.606, 3.114, 14.768], [1.229, 3.103, 18.367], [3.125, 3.102, 18.402], [3.715, 4.652, 17.496], [0.607, 4.623, 17.477], [1.227, 1.564, 21.065], [3.128, 1.544, 21.141], [3.707, 3.096, 20.212], [0.672, 3.069, 20.127], [1.215, 0.002, 18.399], [3.169, 0.002, 18.413], [3.725, 1.554, 17.497], [0.586, 1.584, 17.501], [1.227, 4.632, 21.09], [3.187, 4.655, 21.151], [3.722, 0.001, 20.22], [0.591, 0.027, 20.218], [6.171, 3.104, 18.402], [8.048, 3.105, 18.369], [8.652, 4.652, 17.497], [5.596, 4.655, 17.495], [6.174, 1.55, 21.118], [8.038, 1.516, 21.142], [8.666, 3.096, 20.211], [5.594, 3.099, 20.208], [6.182, 6.203, 18.407], [8.076, 6.203, 18.409], [8.639, 1.554, 17.493], [5.608, 1.55, 17.49], [6.173, 4.649, 21.125], [8.048, 4.681, 21.147], [8.642, -0.001, 20.218], [5.601, -0.001, 20.212]]}, "run_times": ["r²SCAN+rVV10 relaxation of the 32-atom cell in our DFT code (32 atoms): 22 s on 16 vCPUs (AMD EPYC).", "HSE06 levels of the 32-atom cell in our DFT code (32 atoms): 25 s on 16 vCPUs (AMD EPYC).", "r²SCAN+rVV10 relaxation of a random cell of 256 atoms in our DFT code, 12 runs (256 atoms): 124 to 720 s each on 32 vCPUs (AMD EPYC, Intel Xeon).", "HSE06 levels of a random cell of 256 atoms in our DFT code, 6 runs (256 atoms): 81 to 280 s each on 32 vCPUs (AMD EPYC, Intel Xeon).", "HSE06 levels of a random cell of 256 atoms in our DFT code, 6 runs (256 atoms): 13 to 14 s each on one H100."]}